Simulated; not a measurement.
{"formula": "Hf2CuIn", "space_group": "P4/mmm", "property": "relaxed structure and formation energy", "method": {"name": "r²SCAN", "program": "dft", "known_error": "On alloys and other crystals with few anions or none in our tests, it missed measured formation enthalpies by 0.05 eV per atom and volumes by 1.5% on average. Its competing phases and elements may have used any of our builds. Put on one zero, their energies agreed within 0.13 meV per atom in nine of ten, but about one magnetic run in fifty ended in another state."}, "notes": ["A learned potential took the relaxation's first steps, and DFT finished it. No distortion of lower symmetry was looked for, except any that an order of spins or orbitals brings, so the crystal may be unstable against one.", "The values with spin–orbit coupling rest on a further run, with no atom moved. All the others leave it out.", "The hull is built from a list of measured and predicted phases of these elements, in the same method. Most of those were relaxed by a learned potential and then loosely by DFT, which in a few left the potential's cell as it was.", "In our tests the cohesive energies of 22 transition metals missed by 0.4 eV per atom on average, and a compound carries its elements' errors in proportion.", "The states at the Fermi level are averaged over about 0.1 eV.", "The formation energy is relative to hcp Hf, fcc Cu and tetragonal In.", "Our list of phases has no other structure of this formula, so none was compared."], "structure": {"cell": {"a": 3.091, "c": 7.923}, "sites": [["Hf", "2g", 0, 0, 0.2203], ["Cu", "1c", 0.5, 0.5, 0], ["In", "1d", 0.5, 0.5, 0.5]], "relaxed_in": "r²SCAN", "before_relaxation": {"source": "a calculated one from the Alexandria database", "space_group": "P4/mmm", "cell": {"a": 3.126, "c": 7.897}, "sites": [["Hf", "2g", 0, 0, 0.2204], ["Cu", "1c", 0.5, 0.5, 0], ["In", "1d", 0.5, 0.5, 0.5]]}}, "values": {"formation_energy_eV_per_atom": -0.159, "energy_above_hull_meV_per_atom": 101, "cohesive_energy_eV_per_atom": 4.91, "band_gap_eV": 0.0, "states_at_fermi_level_per_eV_per_atom": 0.61, "unenhanced_sommerfeld_coefficient_mJ_per_K2_per_mol_of_atoms": 1.43, "density_g_per_cm3": 11.75, "volume_Å3_per_atom": 18.92, "magnetic_order": "none", "formation_energy_with_spin_orbit_eV_per_atom": -0.161, "band_gap_with_spin_orbit_eV": 0.0, "states_at_fermi_level_with_spin_orbit_per_eV_per_atom": 0.58, "dimensions_of_bonding": 3, "is_polar": false, "nearest_neighbours_Å": {"Hf–Cu": 2.8, "In–In": 3.09}, "neighbours": {"Hf": "4 Cu at 2.80 Å, 5 Hf (4 at 3.09 and 1 at 3.49 Å) and 4 In at 3.11 Å", "Cu": "8 Hf at 2.80 Å and 4 Cu at 3.09 Å [distorted cuboctahedron]", "In": "4 In at 3.09 Å and 8 Hf at 3.11 Å [cuboctahedron]"}, "shortest_distances_of_other_pairs_Å": {"Cu–In": 3.96}, "lowest_mixture_of_other_formulas": [{"formula": "Hf2Cu2In", "space_group": "P4_2/mnm", "share_of_atoms": 0.625, "formation_energy_eV_per_atom": -0.283, "structure_is_from": "the Materials Project"}, {"formula": "Hf2In", "space_group": "I4/mmm", "share_of_atoms": 0.375, "formation_energy_eV_per_atom": -0.22, "structure_is_by_analogy": true}], "energy_above_that_mixture_meV_per_atom": 101}, "notes_on_the_results": {"notes": ["No lower state came from starting with parallel or opposed spins. The relaxation ended with a net 0.08 μB in its cell of 4 atoms, which counts as only a trace, so the final run had no spin."]}, "run_times": {"relaxation_and_ground_state": ["The learned potential PET-MAD, first guess at the structure, which DFT may not use (4 atoms): 14 s on 4 vCPUs (AMD EPYC).", "r²SCAN single point, 11 runs: from 10 s (4 atoms, 128 k-points, spin-polarised) to 36 s (8 atoms, 256 k-points, spin-polarised, light settings) on 4 vCPUs (Intel Xeon), summing to 2.7 min.", "r²SCAN relaxation, 2 runs (4 atoms, 486 k-points, spin-polarised, 5 steps): 38 to 55 s each on 4 vCPUs (Intel Xeon).", "r²SCAN relaxation (4 atoms, 2,700 k-points, 5 steps): 15 s on 16 vCPUs (Intel Xeon).", "r²SCAN single point with band energies (4 atoms, 588 k-points, bands at 270 k-points): 20 s on 4 vCPUs (Intel Xeon).", "r²SCAN single point with density of states (4 atoms, 2,000 k-points): 12 s on 4 vCPUs (Intel Xeon).", "r²SCAN+SOC single point with density of states (4 atoms, 2,000 k-points): 21 s on 16 vCPUs (Intel Xeon).", "Together these used 30 vCPU-minutes."]}}